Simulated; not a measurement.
{"formula": "Cs2LiNpI6", "space_group": "R-3m", "property": "orbital make-up of the electronic states", "method": {"name": "r²SCAN+U (U = 1 eV on Np), with Löwdin's projections of the states", "program": "dft", "known_error": "We haven't tested it with a U on an f shell, and without a U another choice of orbitals often changes a share by 10 to 60% of itself, and typically moves a centre by 0.1 eV, or by 0.3 for an early metal's d and 0.7 for a metal's p."}, "notes": ["The DFT code projects the states on free atoms' orbitals, made orthogonal by Löwdin's method, and our own script averages over energy, so counts and shares are approximate.", "A shell's centre is the mean energy of the middle 80% of its filled states, over all its element's atoms, and its marks are the means around their 10% and 90% points. Its count includes its share of the bonds, so a formally empty shell has one too.", "Energies are from the valence-band top, and states are counted down to −12 eV, or −17 for Cs 5p, Np 6d and I 5p. A shell may have gaps between its marks, so its centre is a mean and needn't be a level. Weight in a distant band can pull a mark far out, and the centre too.", "The U lowers the filled states of the shell that it acts on and raises the empty ones, so these figures depend on its size.", "In reality the 5f states of Np are much changed by spin–orbit coupling and by correlation, which are left out, so their figures are only a rough guide.", "The shares of the highest filled and the lowest empty state are means over any states that are degenerate with them. Those within 0.3 eV can differ, since a flatter band nearby can outweigh that state.", "The rest of the states lies in shells that aren't named, such as most elements' outer s, or in no orbital, as between the atoms. Most metals' empty p shells aren't projected on, so their neighbours' counts and shares take in part of that weight.", "The empty d shell of Cs isn't projected on, so the other atoms' shares take in part of that weight.", "The d shell of Np is wide enough to take in part of the neighbours' states, so its weight in the filled states can be too high.", "These states are calculated without spin–orbit coupling, which would split Cs 5p and I 5p.", "The remaining notes are on the crystal's structure and ground state.", "The ground state's moments on neptunium are the spins alone, without the orbital moments that spin–orbit coupling brings. The real moments on neptunium, and their order, may be quite different, or they may vanish.", "r²SCAN+U can choose the wrong magnetic order, or give one to a crystal that really has none."], "caution": "The crystal's structure or ground state is in some doubt; see the notes after the results.", "structure": {"cell": {"a": 8.533, "c": 43.153}, "sites": [["Cs", "6c", 0, 0, 0.1243], ["Cs", "6c", 0, 0, 0.2927], ["Li", "3a", 0, 0, 0], ["Li", "3b", 0, 0, 0.5], ["Np", "6c", 0, 0, 0.4154], ["I", "18h", 0.1629, 0.8371, 0.0402], ["I", "18h", 0.1672, 0.8328, 0.4592]], "relaxed_in": "r²SCAN+U (U = 1 eV on Np)", "starting_structure": "a calculated one from the Alexandria database"}, "values": {"filled_shells": {"Cs 5p": {"electrons_per_atom": 6.0, "centre_eV": -8.17, "lower_mark_eV": -8.2, "upper_mark_eV": -8.1}, "Np 6d": {"electrons_per_atom": 1.9, "centre_eV": null, "lower_mark_eV": null, "upper_mark_eV": -1.6}, "Np 5f": {"electrons_per_atom": 4.2, "centre_eV": -0.51, "lower_mark_eV": -1.6, "upper_mark_eV": -0.1}, "I 5p": {"electrons_per_atom": 5.5, "centre_eV": -1.76, "lower_mark_eV": -2.8, "upper_mark_eV": -0.9}}, "shares_within_0.3_eV_of_the_valence_band_top_percent": {"Np 5f": 73, "I 5p": 26, "the rest": 1}, "shares_within_0.3_eV_of_the_conduction_band_bottom_percent": {"Np 5f": 94, "I 5p": 3, "Np 6d": 1, "the rest": 2}, "shares_of_the_highest_filled_state_percent": {"Np 5f": 63, "I 5p": 37, "the rest": 1}, "shares_of_the_lowest_empty_state_percent": {"Np 5f": 95, "I 5p": 2, "the rest": 3}, "other_spins_edge_below_the_valence_band_top_eV": 0.6, "other_spins_edge_above_the_conduction_band_bottom_eV": 0.79, "top_and_bottom_have_opposite_spins": false}, "ground_state": {"method": "r²SCAN+U", "program": "dft", "energy_above_hull_meV_per_atom": 7, "magnetic_order": "ferromagnetic", "kind_of_order_is_decided_in_this_method": false}, "notes_on_the_results": {"notes": ["Part of Np 6d lies far down, among the s bands, which pull its lower mark down to −11.9 eV, and can pull its centre too, which comes out at −3.34 eV, so neither is given as a value.", "The highest energy at which Cs 5p holds most of the states is −8.14 eV, and the next band begins 4.35 eV above that.", "The remaining notes are on the crystal's structure and ground state.", "The competing phase LiI in space group P6_3mc has its ions in tetrahedra, and isn't the usual form, which is rock salt.", "The magnetic order is undecided, since the lowest states are too close to rank with confidence. The spins lie 7.3 Å or more apart and hardly couple, so they would be paramagnetic at all but the lowest temperatures.", "The electrons with a U may settle in several states, and this is the lowest that a search found in this cell."]}, "run_times": {"this_property": ["r²SCAN+U single point with density of states (20 atoms, 4×4×4 k-mesh, 8×8×8 k-mesh for the density of states, spin-polarised): 4.6 min on 16 vCPUs (Intel Xeon)."]}}